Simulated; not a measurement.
{"formula": "NbV2Sn", "space_group": "P4/mmm", "property": "plasma frequency and Fermi velocity", "method": {"name": "r²SCAN", "program": "The DFT code and BoltzTraP2 26.3.1", "known_error": "In our tests on 28 metals, its plasma frequencies missed the measured ones by 13% in the median and were mostly too high, most of all in the magnets Fe and FeSn, at 1.7 and 2.6 times the measured."}, "notes": ["BoltzTraP2 interpolated the bands from 366 irreducible k-points. The sums over the Fermi surface are at 300 K, without spin–orbit coupling. The plasma frequency is Drude's, unscreened. All electrons are taken to have one mean free path λ, which isn't calculated. Correlations that make electrons heavier are left out.", "These are the figures of the magnetic order that is given, and can change much with that order.", "The remaining notes are on the crystal's structure and ground state.", "r²SCAN can give a metal moments that are too large, or that the real one lacks, and can choose the wrong order.", "r²SCAN's large moments on V made several metals' volumes over 5% too large in our tests."], "values": {"plasma_frequency_eV": 2.7, "rms_fermi_velocity_1e5_m_per_s": 3.09, "resistivity_times_mean_free_path_1e-16_ohm_m2": 22.2, "lowest_plasma_frequency_eV": 2.55, "highest_plasma_frequency_eV": 2.77, "resistivity_times_mean_free_path_along_best_axis_1e-16_ohm_m2": 21.9, "resistivity_times_mean_free_path_along_worst_axis_1e-16_ohm_m2": 22.6}, "structure": {"cell": {"a": 3.364, "c": 5.997}, "sites": [["Nb", "1a", 0, 0, 0], ["V", "2h", 0.5, 0.5, 0.2317], ["Sn", "1b", 0, 0, 0.5]], "relaxed_in": "r²SCAN", "starting_structure": "a calculated one from the Alexandria database"}, "ground_state": {"method": "r²SCAN", "program": "dft", "energy_above_hull_meV_per_atom": 61, "magnetic_order": "antiferromagnetic"}, "notes_on_the_results": {"notes": ["The plasma frequency is 2.77 eV in the ab plane and 2.55 along c, with a root mean square of 2.70. On their own k-mesh, these sums have 0.49 states per eV and atom at the Fermi level.", "The resistivity times λ is 21.9 × 10⁻¹⁶ Ω m² in the ab plane and 22.6 along c, with a harmonic mean of 22.2."]}, "run_times": {"this_property": ["r²SCAN single point with band energies, 5 runs (8 atoms, 640 k-points, spin-polarised): from 11 s (bands at 63 k-points) to 29 s (bands at 320 k-points) on 16 vCPUs (Intel Xeon), summing to 1.8 min.", "BoltzTraP2, band interpolation and Boltzmann transport, 3 runs (8 atoms, 12 bands): from 3 s (63 irreducible k-points) to 5 s (366 irreducible k-points) on 4 vCPUs (AMD EPYC), summing to 12 s.", "Together these used 30 vCPU-minutes."]}}